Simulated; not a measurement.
{"formula": "Fe6ZnInN2", "space_group": "R-3m", "property": "orbital make-up of the electronic states", "method": {"name": "r²SCAN, with Löwdin's projections of the states", "program": "our DFT code", "known_error": "In our tests on 61 crystals, our DFT code and VASP agreed within 0.05 eV on a centre and 1 point on a share nine times in ten, but another choice of orbitals often changes a share by 10 to 60% of itself, and typically moves a centre by 0.1 eV, or by 0.3 for an early metal's d and 0.7 for a metal's p."}, "notes": ["Our DFT code projects the states on free atoms' orbitals, made orthogonal by Löwdin's method, and our own script averages over energy, so counts and shares are approximate.", "A shell's centre is the mean energy of the middle 80% of its filled states, over all its element's atoms, and its marks are the means around their 10% and 90% points. Its count includes its share of the bonds, so a formally empty shell has one too.", "What a shell has below the lowest energy that is counted, as in the 2s bands of N, O and F, is left out, so its count can be short.", "In our tests against measurement (in arXiv:1505.05245 and arXiv:2007.11150), r²SCAN put the d states of Zn and Cd 1.6 to 3.2 eV too high.", "Energies are from the Fermi level, and states are counted down to −12 eV, or −17 for Zn 3d and In 5s. A shell may have gaps between its marks, so its centre is a mean and needn't be a level. Weight in a distant band can pull a mark far out, and the centre too.", "Densities of states are of both spins, and are converged to about 5%, except beside narrow peaks and in dips. Those at the Fermi level are averaged over about 0.1 eV, so beside a steep edge they take in its tail.", "The rest of the states lies in shells that aren't named, such as most elements' outer s, or in no orbital, as between the atoms. Most metals' empty p shells aren't projected on, so their neighbours' counts and shares take in part of that weight.", "These states are calculated without spin–orbit coupling, which would split In 5p.", "The remaining notes are on the crystal's structure and ground state.", "r²SCAN can give a metal moments that are too large, or that the real one lacks, and can choose the wrong order."], "caution": "The crystal's structure or ground state is in some doubt; see the notes after the results.", "values": {"filled_shells": {"Fe 3d": {"electrons_per_atom": 6.7, "centre_eV": -2.89, "lower_mark_eV": -5.7, "upper_mark_eV": -0.8}, "Zn 3d": {"electrons_per_atom": 10.0, "centre_eV": -7.5, "lower_mark_eV": -7.7, "upper_mark_eV": -7.2}, "In 5s": {"electrons_per_atom": 1.3, "centre_eV": -7.5, "lower_mark_eV": -9.1, "upper_mark_eV": -3.6}, "In 5p": {"electrons_per_atom": 2.8, "centre_eV": -3.83, "lower_mark_eV": -7.2, "upper_mark_eV": -1.4}, "N 2p": {"electrons_per_atom": 4.3, "centre_eV": -6.94, "lower_mark_eV": -8.6, "upper_mark_eV": -3.6}}, "states_at_the_fermi_level_per_eV_per_atom": 0.68, "mean_states_per_eV_per_atom_in_ranges_from_the_fermi_level": {"−1.5 to 0 eV": 0.67, "−0.3 to 0 eV": 0.69, "0 to 0.3 eV": 0.41, "0 to 1.5 eV": 0.86}, "shares_at_the_fermi_level_percent": {"Fe 3d": 87, "N 2p": 4, "In 5p": 2, "the rest": 7}, "states_at_the_fermi_level_per_eV_per_atom_of_its_element": {"Fe 3d": 0.99, "Zn 3d": 0.022, "In 5s": 0.02, "In 5p": 0.11, "N 2p": 0.12}}, "structure": {"cell": {"a": 5.387, "c": 13.877}, "sites": [["Fe", "9d", 0.5, 0, 0.5], ["Fe", "9e", 0.5, 0, 0], ["Zn", "3a", 0, 0, 0], ["In", "3b", 0, 0, 0.5], ["N", "6c", 0, 0, 0.2502]], "relaxed_in": "r²SCAN", "starting_structure": "a calculated one, made by putting other elements into a structure from the Materials Project or the Crystallography Open Database and relaxing it with the learned potential PET-OMat"}, "ground_state": {"method": "r²SCAN", "program": "our DFT code", "energy_above_hull_meV_per_atom": 65, "magnetic_order": "ferrimagnetic"}, "notes_on_the_results": {"notes": ["Within 1.5 eV of the Fermi level the density of states, per eV and atom and averaged over about 0.1 eV, is highest (1.66) at +1.25 eV. It stays above half of that from +0.93 to +1.48 eV. Within 1.5 eV of the Fermi level it is lowest (0.26) at +0.25 eV.", "The remaining notes are on the crystal's structure and ground state.", "The crystal's relaxation began in space group Fm-3m with 10 atoms in the primitive cell, and didn't keep that symmetry.", "Against the structure on which the magnetic orders were first compared, the lowest one's relaxation strains the crystal by up to 4.1%."]}, "run_times": {"this_property": ["Our DFT code, r²SCAN single point with density of states (10 atoms, 9×9×9 k-mesh, 17×17×17 k-mesh for the density of states, spin-polarised): 66 s on 16 vCPUs (AMD EPYC)."]}}